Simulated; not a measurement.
{"formula": "Ca4Cu3Al", "space_group": "Pmm2", "property": "Bader charges", "method": {"name": "r²SCAN, with Bader's analysis of the density", "program": "our DFT code", "known_error": "In our tests on over 100 crystals, our DFT code's and VASP's mean charges of an element differed by 0.01 e in the median, and by about 0.3 e at most, in perchlorates, where our DFT code's match a calculation with all the electrons."}, "notes": ["Sites are numbered by element in the order of the structure's list, and are given only where an element's atoms differ by 0.05 e or more.", "A Bader charge is not an oxidation state: in a salt it's usually smaller, and in an alloy it also counts how the atoms share the space.", "Our own script averages the atoms' charges, and gives any maximum of the density on a bond between two like atoms of a non-metal or metalloid to those atoms.", "Electrons between the atoms, as in an electride, count as an atom's unless the density has a maximum there."], "values": {"mean_charges_e": {"Ca": 1.3, "Cu": -1.51, "Al": -0.67}, "charges_of_unlike_sites_e": {"Cu1": -1.27, "Cu2": -1.31, "Cu3": -1.94}, "mean_basin_volumes_Å3": {"Ca": 16.6, "Cu": 33.2, "Al": 32.8}}, "structure": {"cell": {"a": 4.261, "b": 4.264, "c": 10.953}, "sites": [["Ca", "1a", 0, 0, 0], ["Ca", "1b", 0, 0.5, 0.301], ["Ca", "1c", 0.5, 0, 0.5085], ["Ca", "1d", 0.5, 0.5, 0.7839], ["Cu", "1a", 0, 0, 0.7003], ["Cu", "1b", 0, 0.5, 0.5919], ["Cu", "1c", 0.5, 0, 0.2069], ["Al", "1d", 0.5, 0.5, 0.0922]], "relaxed_in": "r²SCAN", "starting_structure": "a calculated one from the Alexandria database"}, "ground_state": {"method": "r²SCAN", "program": "our DFT code", "energy_above_hull_meV_per_atom": 55, "magnetic_order": "none"}, "run_times": {"this_property": ["Our DFT code, r²SCAN single point with Bader charges (8 atoms, 432 k-points): 42 s on 4 vCPUs (AMD EPYC)."]}}